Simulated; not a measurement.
{"formula": "CdUO2(TeO3)2", "space_group": "C2/m", "property": "Bader charges", "method": {"name": "r²SCAN+rVV10, with Bader's analysis of the density", "program": "our DFT code", "known_error": "In our tests on over 100 crystals, our DFT code's and VASP's mean charges of an element differed by 0.01 e in the median, and by about 0.3 e at most, in perchlorates, where our DFT code's match a calculation with all the electrons."}, "notes": ["Sites are numbered by element in the order of the structure's list, and are given only where an element's atoms differ by 0.05 e or more.", "A Bader charge is not an oxidation state: in a salt it's usually smaller, and in an alloy it also counts how the atoms share the space.", "Our own script averages the atoms' charges, and gives any maximum of the density on a bond between two like atoms of a non-metal or metalloid to those atoms.", "The values leave out spin–orbit coupling.", "The remaining notes are on the crystal's structure and ground state.", "Where empty 5f levels set the gap, that in r²SCAN+rVV10 can be far narrower than a hybrid functional's, and we haven't tested it against measurement.", "With spin–orbit coupling a gap in r²SCAN+rVV10 is usually too narrow, so it needn't be nearer the real one than the gap without."], "structure": {"cell": {"a": 12.917, "b": 6.014, "c": 5.042, "beta": 110.33}, "sites": [["Cd", "2a", 0, 0, 0], ["U", "2d", 0, 0.5, 0.5], ["Te", "4i", 0.2013, 0, 0.7315], ["O", "4i", 0.1639, 0, 0.3435], ["O", "4i", 0.4141, 0, 0.7151], ["O", "8j", 0.1017, 0.2214, 0.7729]], "relaxed_in": "r²SCAN+rVV10", "starting_structure": "a calculated one from the Alexandria database"}, "values": {"mean_charges_e": {"Cd": 1.4, "U": 3.06, "Te": 2.37, "O": -1.15}, "charges_of_unlike_sites_e": {"O1": -1.2, "O2": -0.97, "O3": -1.22}, "mean_basin_volumes_Å3": {"Cd": 14.9, "U": 14.8, "Te": 18.4, "O": 14.7}}, "ground_state": {"method": "r²SCAN+rVV10", "program": "our DFT code", "energy_above_hull_meV_per_atom": 36, "magnetic_order": "none"}, "run_times": {"this_property": ["Our DFT code, r²SCAN+rVV10 single point with Bader charges (12 atoms, 243 k-points): 14 s on 16 vCPUs (Intel Xeon)."]}}